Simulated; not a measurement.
{"formula": "Tl2SrPaBr8", "space_group": "P2/m", "property": "orbital make-up of the electronic states", "method": {"name": "r²SCAN+rVV10, with Löwdin's projections of the states", "program": "our DFT code", "known_error": "In our tests on 61 crystals, our DFT code and VASP agreed within 0.05 eV on a centre and 1 point on a share nine times in ten, but another choice of orbitals often changes a share by 10 to 60% of itself, and typically moves a centre by 0.1 eV, or by 0.3 for an early metal's d and 0.7 for a metal's p."}, "notes": ["Our DFT code projects the states on free atoms' orbitals, made orthogonal by Löwdin's method, and our own script averages over energy, so counts and shares are approximate.", "A shell's centre is the mean energy of the middle 80% of its filled states, over all its element's atoms, and its marks are the means around their 10% and 90% points. Its count includes its share of the bonds, so a formally empty shell has one too.", "Energies are from the valence-band top, and states are counted down to −12 eV, or −17 for Tl 6s, Tl 6p, Pa 6d and Br 4p. A shell may have gaps between its marks, so its centre is a mean and needn't be a level. Weight in a distant band can pull a mark far out, and the centre too.", "In reality the 5f states of Pa are much changed by spin–orbit coupling and by correlation, which are left out, so their figures are only a rough guide.", "The shares of the highest filled and the lowest empty state are means over any states that are degenerate with them. Those within 0.3 eV can differ, since a flatter band nearby can outweigh that state.", "The rest of the states lies in shells that aren't named, such as most elements' outer s, or in no orbital, as between the atoms. Most metals' empty p shells aren't projected on, so their neighbours' counts and shares take in part of that weight.", "The empty d shell of Sr is projected on for the shares, and not for the counts.", "The d shells of Sr and Pa are wide enough to take in part of the neighbours' states, so their weight in the filled states can be too high.", "These states are calculated without spin–orbit coupling, which would split Br 4p and Tl 6p.", "The remaining notes are on the crystal's structure and ground state.", "Few compounds of Pa have been made, so a missing competing phase is likelier than usual.", "A partly filled 5f shell has several states in r²SCAN, and a calculation can end in one that is up to 0.1 eV per atom above the lowest, with another gap and another ranking of the magnetic orders.", "r²SCAN puts the filled 5f levels of protactinium too high and the empty ones too low, so the real gap may be much wider than r²SCAN's, as it was by 1.5 to 2 eV in our tests of three dioxides.", "With spin–orbit coupling a gap in r²SCAN+rVV10 is usually too narrow, so it needn't be nearer the real one than the gap without.", "r²SCAN+rVV10 can choose the wrong magnetic order, or give one to a crystal that really has none."], "caution": "The crystal's structure or ground state is in some doubt; see the notes after the results.", "structure": {"cell": {"a": 7.57, "b": 9.051, "c": 6.739, "beta": 95.12}, "sites": [["Tl", "2i", 0, 0.2468, 0], ["Sr", "1g", 0.5, 0, 0.5], ["Pa", "1h", 0.5, 0.5, 0.5], ["Br", "2m", 0.2736, 0, 0.1167], ["Br", "2n", 0.3062, 0.5, 0.1349], ["Br", "4o", 0.2735, 0.2713, 0.6165]], "relaxed_in": "r²SCAN+rVV10", "starting_structure": "a calculated one from the Alexandria database"}, "values": {"filled_shells": {"Tl 6s": {"electrons_per_atom": 2.0, "centre_eV": -4.66, "lower_mark_eV": -5.8, "upper_mark_eV": -1.5}, "Tl 6p": {"electrons_per_atom": 0.8, "centre_eV": null, "lower_mark_eV": null, "upper_mark_eV": -2.3}, "Pa 6d": {"electrons_per_atom": 2.2, "centre_eV": null, "lower_mark_eV": null, "upper_mark_eV": -3.3}, "Pa 5f": {"electrons_per_atom": 1.8, "centre_eV": -1.26, "lower_mark_eV": -3.4, "upper_mark_eV": 0.0}, "Br 4p": {"electrons_per_atom": 5.4, "centre_eV": -3.18, "lower_mark_eV": -4.4, "upper_mark_eV": -2.0}}, "shares_within_0.3_eV_of_the_valence_band_top_percent": {"Pa 5f": 99}, "shares_within_0.3_eV_of_the_conduction_band_bottom_percent": {"Pa 5f": 86, "Br 4p": 10, "Tl 6p": 1, "Sr 4d": 1, "the rest": 2}, "shares_of_the_highest_filled_state_percent": {"Pa 5f": 99}, "shares_of_the_lowest_empty_state_percent": {"Pa 5f": 87, "Br 4p": 7, "Sr 4d": 4, "Tl 6p": 1, "the rest": 2}, "other_spins_edge_below_the_valence_band_top_eV": 1.27, "other_spins_edge_above_the_conduction_band_bottom_eV": 0.48, "top_and_bottom_have_opposite_spins": false}, "ground_state": {"method": "r²SCAN+rVV10", "program": "our DFT code", "energy_above_hull_meV_per_atom": 86, "magnetic_order": "ferromagnetic", "kind_of_order_is_decided_in_this_method": false}, "notes_on_the_results": {"notes": ["Part of Tl 6p lies far down, among the s bands, which pull its lower mark down to −15.1 eV, and can pull its centre too, which comes out at −5.30 eV, so neither is given as a value.", "Part of Pa 6d lies far down, among the s bands, which pull its lower mark down to −15.6 eV, and can pull its centre too, which comes out at −5.64 eV, so neither is given as a value.", "The remaining notes are on the crystal's structure and ground state.", "The crystal's relaxation moved far from the starting structure.", "Started from a learned potential's guess instead, DFT relaxes the crystal into another form, with space group P2/m and 37.65 Å³ per atom, which is 8 meV per atom lower, and which the energy above the hull doesn't count.", "The ground state's moments on protactinium are the spins alone, without the orbital moments that spin–orbit coupling brings. The real moments on protactinium, and their order, may be quite different, or they may vanish.", "The magnetic order is undecided, since the lowest states are too close to rank with confidence."]}, "run_times": {"this_property": ["Our DFT code, r²SCAN+rVV10 single point with density of states, 2 runs (12 atoms, 48 k-points, 432-point k-mesh for the density of states, spin-polarised): 1.9 min each on 16 vCPUs (Intel Xeon).", "Of these, the runs added for the analysis of the shells (methods run: r²SCAN+rVV10) used 30 vCPU-minutes.", "Of these, the runs added for the analysis of the band edges (methods run: r²SCAN+rVV10) used 30 vCPU-minutes.", "A calculation may also rest on runs that weren't added for it."]}}